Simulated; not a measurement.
{"formula": "Ba2CuO4", "space_group": "I4/mmm", "property": "shifts of the vibrations at Γ with pressure", "method": {"name": "harmonic modes at Γ, from force constants by perturbation theory in r²SCAN, in cells with 2% less and more volume, with the shape and atoms relaxed", "program": "The DFT code, with our own scripts for the modes and their slopes", "known_error": "In our only test on a metal, Sb, the slope was nearly twice the measured one, while in 14 insulators without moments, half of 62 measured slopes, all under 10 cm⁻¹ per GPa, were met within 0.4."}, "notes": ["A Grüneisen parameter is −d ln ν/d ln V, and a slope is that times the frequency over the bulk modulus, both at zero pressure and 0 K.", "In our tests, two codes' Grüneisen parameters differed by up to 0.15 for lines above 170 cm⁻¹, and mostly by up to 0.4 for those from 90 to 150, and none under 90 was compared. For a line near 90 cm⁻¹ that pressure softens fast, they were −5.9 and −4.4.", "In our tests on 20 non-magnetic metals in r²SCAN, 1.5 times the k-points along each axis changed the highest line's Grüneisen parameter by 3% or less in 18, and by 10 and 14% in the other two.", "The k-points can move a metal's low modes far: in our tests a denser mesh raised one by half in one metal, and made a large imaginary one real in another."], "caution": "Some of these results are doubtful; see the notes after them.", "structure": {"cell": {"a": 4.007, "c": 12.924}, "sites": [["Ba", "4e", 0, 0, 0.3583], ["Cu", "2a", 0, 0, 0], ["O", "4c", 0, 0.5, 0], ["O", "4e", 0, 0, 0.1468]], "relaxed_in": "r²SCAN", "starting_structure": "a calculated one from the Alexandria database"}, "values": {"highest_mode_slope_cm-1_per_GPa": 6.0, "highest_mode_gruneisen_parameter": 1.28, "least_gruneisen_parameter_of_modes_from_50_cm-1": 1.04, "modes": [{"frequency_cm-1": 99, "symmetry": "Eg", "allowed_in": "Raman", "gruneisen_parameter": 1.5, "slope_cm-1_per_GPa": 1.5, "kinetic_energy_and_motion": "Ba 99%"}, {"frequency_cm-1": 158, "symmetry": "Eu", "allowed_in": "infrared", "gruneisen_parameter": 1.6, "slope_cm-1_per_GPa": 2.6, "kinetic_energy_and_motion": "Cu 44%, Ba 30%, O 26%"}, {"frequency_cm-1": 162, "symmetry": "A1g", "allowed_in": "Raman", "gruneisen_parameter": 1.6, "slope_cm-1_per_GPa": 2.6, "kinetic_energy_and_motion": "Ba 100%"}, {"frequency_cm-1": 169, "symmetry": "A2u", "allowed_in": "infrared", "gruneisen_parameter": 2.4, "slope_cm-1_per_GPa": 4.2, "kinetic_energy_and_motion": "Cu 49%, Ba 29%, O 22%"}, {"frequency_cm-1": 255, "symmetry": "Eg", "allowed_in": "Raman", "gruneisen_parameter": 1.54, "slope_cm-1_per_GPa": 4.0, "kinetic_energy_and_motion": "O 99%"}, {"frequency_cm-1": 261, "symmetry": "B2u", "allowed_in": "neither Raman nor infrared", "gruneisen_parameter": 1.31, "slope_cm-1_per_GPa": 3.4, "kinetic_energy_and_motion": "O 100%"}, {"frequency_cm-1": 291, "symmetry": "Eu", "allowed_in": "infrared", "gruneisen_parameter": 1.12, "slope_cm-1_per_GPa": 3.3, "kinetic_energy_and_motion": "O 99%"}, {"frequency_cm-1": 323, "symmetry": "Eu", "allowed_in": "infrared", "gruneisen_parameter": 1.84, "slope_cm-1_per_GPa": 6.0, "kinetic_energy_and_motion": "O 60%, Cu 39%; stretches Cu–O"}, {"frequency_cm-1": 337, "symmetry": "A2u", "allowed_in": "infrared", "gruneisen_parameter": 1.04, "slope_cm-1_per_GPa": 3.5, "kinetic_energy_and_motion": "O 89%"}, {"frequency_cm-1": 416, "symmetry": "Eu", "allowed_in": "infrared", "gruneisen_parameter": 1.96, "slope_cm-1_per_GPa": 8.2, "kinetic_energy_and_motion": "O 99%; stretches Cu–O"}, {"frequency_cm-1": 452, "symmetry": "A1g", "allowed_in": "Raman", "gruneisen_parameter": 1.06, "slope_cm-1_per_GPa": 4.8, "kinetic_energy_and_motion": "O 100%; stretches Cu–O"}, {"frequency_cm-1": 466, "symmetry": "A2u", "allowed_in": "infrared", "gruneisen_parameter": 1.28, "slope_cm-1_per_GPa": 6.0, "kinetic_energy_and_motion": "O 73%, Cu 27%; stretches Cu–O"}], "bulk_modulus_GPa": 99, "percent_change_of_axes_for_1_percent_of_volume": {"a": 0.31, "c": 0.38}}, "ground_state": {"method": "r²SCAN", "program": "dft", "energy_above_hull_meV_per_atom": 64, "magnetic_order": "none"}, "notes_on_the_results": {"notes": ["If it's really a metal, free electrons largely hide the infrared lines.", "A separate calculation of its harmonic spectrum, by frozen waves, found no imaginary mode at its own wavevectors.", "The remaining notes are on the crystal's structure and ground state.", "By the formula's charges, there are holes on its Cu or its anions, which r²SCAN may spread too far. So the real crystal may have moments or a gap, as most other salts with such holes do in our calculations."]}, "run_times": {"this_property": ["r²SCAN relaxation in a fixed cell, 5 runs (7 atoms, 864 k-points): from 7 s (1 step) to 13 s (4 steps) on 16 vCPUs (Intel Xeon), summing to 50 s.", "r²SCAN DFPT Γ-point phonons with their ground state, 3 runs (7 atoms, 864 k-points): 5.5 to 9.3 min each on 16 vCPUs (Intel Xeon), summing to 21 min.", "Together these used 5.9 vCPU-hours."]}}